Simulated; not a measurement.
{"formula": "Fe2Co", "space_group": "P-1", "property": "relaxed structure and formation energy", "method": {"name": "r²SCAN", "program": "dft", "known_error": "On magnetic metals in our tests, it missed measured formation enthalpies by 0.08 eV per atom and volumes by 2% on average. Its competing phases and elements may have used any of our builds. Put on one zero, their energies agreed within 0.13 meV per atom in nine of ten, but about one magnetic run in fifty ended in another state."}, "notes": ["A learned potential took the relaxation's first steps, and DFT finished it. No distortion of lower symmetry was looked for, except any that an order of spins or orbitals brings, so the crystal may be unstable against one.", "The hull is built from a list of measured and predicted phases of these elements, in the same method. Most of those were relaxed by a learned potential and then loosely by DFT, which in a few left the potential's cell as it was.", "In our tests the cohesive energies of 22 transition metals missed by 0.4 eV per atom on average, and a compound carries its elements' errors in proportion.", "The states at the Fermi level are averaged over about 0.1 eV.", "A label such as Fe1 counts that element's sites, in the structure's order.", "The formation energy is relative to ferromagnetic bcc Fe and ferromagnetic fcc Co (lower in r²SCAN than its usual form).", "r²SCAN puts the magnetic metals Cr, Fe and Co too low in energy beside many of their compounds, so one that has been made can seem unstable, most of all where that element is among its competing phases. In our tests, the formation energies of CoSb, Co₂P, Zr₂Co, HfCo₂, FeGe, FeSi and Cr₃Si lay about 0.1 to 0.2 eV per atom above measured ones, but those of Pt's alloys with Cr or Fe (CrPt₃, FePt, FePt₃ and Fe₃Pt) lay about as far below.", "r²SCAN can give a metal moments that are too large, or that the real one lacks, and can choose the wrong order."], "structure": {"cell": {"a": 2.464, "b": 4.702, "c": 6.181, "alpha": 78.01, "beta": 82.31, "gamma": 79.9}, "sites": [["Fe", "1a", 0, 0, 0], ["Fe", "1e", 0.5, 0.5, 0], ["Fe", "2i", 0.1715, 0.168, 0.3351], ["Co", "2i", 0.3331, 0.3329, 0.6661]], "relaxed_in": "r²SCAN", "before_relaxation": {"source": "a calculated one from the Alexandria database", "space_group": "P-1", "cell": {"a": 2.476, "b": 4.707, "c": 6.188, "alpha": 78.3, "beta": 82.44, "gamma": 79.87}, "sites": [["Fe", "1a", 0, 0, 0], ["Fe", "1e", 0.5, 0.5, 0], ["Fe", "2i", 0.1684, 0.1678, 0.3346], ["Co", "2i", 0.3307, 0.3326, 0.6669]]}}, "values": {"formation_energy_eV_per_atom": -0.114, "energy_above_hull_meV_per_atom": 51, "cohesive_energy_eV_per_atom": 4.8, "band_gap_eV": 0.0, "states_at_fermi_level_per_eV_per_atom": 0.36, "unenhanced_sommerfeld_coefficient_mJ_per_K2_per_mol_of_atoms": 0.84, "density_g_per_cm3": 8.26, "volume_Å3_per_atom": 11.43, "magnetic_order": "ferromagnetic", "kind_of_order_is_decided_in_this_method": true, "net_moment_μB_per_formula_unit": 7.25, "dimensions_of_bonding": 3, "is_polar": false, "nearest_neighbours_Å": {"Fe–Co": 2.44, "Fe–Fe": 2.46}, "neighbours": {"Fe1": "10 Fe (4 at 2.46, 2 at 2.47 and 4 at 2.84 Å) and 4 Co (2 at 2.46 and 2 at 2.84 Å)", "Fe2": "10 Fe (6 at 2.46, 2 at 2.84 and 2 at 2.85 Å) and 4 Co (2 at 2.46 and 2 at 2.84 Å)", "Fe3": "6 Co (3 at 2.44 to 2.46 and 3 at 2.83 to 2.85 Å) and 8 Fe (5 at 2.46 to 2.47 and 3 at 2.81 to 2.85 Å)", "Co": "10 Fe (5 at 2.44 to 2.46 and 5 at 2.83 to 2.85 Å) and 4 Co (1 at 2.45, 2 at 2.46 and 1 at 2.84 Å)"}, "lowest_mixture_of_other_formulas": [{"formula": "Fe5Co3", "space_group": "Im-3m", "share_of_atoms": 0.533, "formation_energy_eV_per_atom": -0.182, "structure_is_from": "the Materials Project"}, {"formula": "Fe5Co2", "space_group": "R-3m", "share_of_atoms": 0.467, "formation_energy_eV_per_atom": -0.146, "structure_is_from": "Alexandria"}], "energy_above_that_mixture_meV_per_atom": 51}, "notes_on_the_results": {"notes": ["Another structure of this formula, one from Alexandria in space group Cmmm, lies 50 meV per atom below the crystal. That structure has a formation energy of −0.163 eV per atom and 11.4 Å³ per atom, and is listed with 6 atoms in its primitive cell. On its own mesh of k-points, that structure's gap is zero in r²SCAN."]}, "run_times": {"relaxation_and_ground_state": ["The learned potential PET-OMat, first guess at the structure, which DFT may not use (6 atoms): 9 s on 4 vCPUs (AMD EPYC).", "r²SCAN single point, 2 runs (6 atoms): 17 s (140 k-points, spin-polarised) and 23 s (672 k-points, light settings) on 4 vCPUs (Intel Xeon).", "r²SCAN single point, 36 runs (spin-polarised): from 8 s (6 atoms, 672 k-points, light settings) to 51 s (12 atoms, 336 k-points, light settings) on 16 vCPUs, summing to 12 min.", "r²SCAN relaxation, 5 runs (spin-polarised): from 16 s (12 atoms, 336 k-points, 5 steps) to 66 s (12 atoms, 320 k-points, 6 steps) on 16 vCPUs, summing to 3.0 min.", "r²SCAN single point with band energies, 3 runs (6 atoms, 1,320 k-points, spin-polarised): from 17 s (bands at 497 k-points) to 49 s (bands at 496 k-points) on 16 vCPUs, summing to 1.8 min.", "Together these used 4.5 vCPU-hours."]}}